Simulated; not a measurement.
{"material": "amorphous La₀.₉Zr₀.₁O₁.₁₃N₀.₂₈ on GaN", "family": "amorphous insulators on GaN and silicon carbide", "design": {"channel": "GaN", "host": "La", "guest": "Zr", "share": 0.1, "nitrogen": 0.2}, "what": "one cell of amorphous La₀.₉Zr₀.₁O₁.₁₃N₀.₂₈", "formula": "La35Zr4N11O44", "method": "Quenched from the melt with the learned potential PET-MAD, which also gave the vibrations, and relaxed with its cell in r²SCAN (our DFT code). The gap with vibrations is from one snapshot, so its difference from the gap at rest is noisy. A gap is at Γ. It passes over one filled level for every 20 anions, and up to as many empty ones that are spread over fewer than ten atoms. The optical permittivity is from r²SCAN in VASP.", "check_against_measurements": {"summary": "Barriers for holes were compared with 18 photoemission values from three groups, mostly of simple oxides on GaN. A change of insulator within one group's values was 0.63 eV off, against 1.03 eV for predicting no change, but among the metal oxides alone it was hardly better than predicting no change. Barriers for electrons failed the same check (1.6 eV off, no better than no change), and oxynitrides, the interface's own dipole and the other properties are unchecked.", "properties": {"barrier for holes": {"bar": "missed, with an error in a change of 0.63 eV, where 0.5 was allowed and predicting no change gives 1.03", "least_change_taken_as_resolved": "0.65 eV"}}, "failed": {"barrier for electrons": "an error in a change of 1.63 eV, against a bar of 0.50 and 1.60 for predicting no change"}}, "known_limit": "Against 12 measured cases on GaN and SiC, ten of this method's conduction edges were within about 0.8 eV, as often high as low. MgO's was about 3 eV too low, and that of an oxide of Al and Ti 1.5 eV too high. So a change in the barrier for electrons between insulators was no better than predicting none.", "caveats": ["By our own rule, a cell is partly crystallised if its cations' strongest Bragg peak is over half a perfect crystal's. Glassy ones have 0.15 to 0.4 of it, and some lie between.", "The hybrid's gaps of these glasses can miss those of real films by about 2 eV either way. Silica's is 9.9 eV against a measured 8.9 (Afanas'ev and Stesmans, 2000), and MgO's barriers on GaN are 2.3 eV for holes and 0.1 for electrons, against a measured 1.2 and 2.8 (Supardan and colleagues, 2019)."], "quench_ps": 14.1, "partly_crystallised": false, "density_g_cm3": 5.888, "optical_permittivity_zz": 4.756, "gap_ev": {"r2scan": 2.811, "hse06": 3.572, "dielectric_dependent_pbe0": 4.002, "dielectric_dependent_pbe0_with_vibrations": 3.803}, "cations": {"La": {"anions_around": 5.771, "median_bond_angstrom": 2.471}, "Zr": {"anions_around": 5.0, "median_bond_angstrom": 2.08}}, "largest_force_left_ev_angstrom": 0.054, "structure_from_learned_potential": {"lattice_angstrom": [[11.91, 0.0, 0.0], [0.0, 11.91, 0.0], [0.0, 0.0, 11.91]], "sites_fractional": [["La", 0.4682, 0.3591, 0.4062], ["O", 0.3244, 0.6719, 0.0624], ["La", 0.8168, 0.904, 0.0921], ["La", 0.8008, 0.3727, 0.7847], ["O", 0.9716, 0.6243, 0.1133], ["La", 0.9958, 0.0966, 0.3284], ["La", 0.2718, 0.6251, 0.4435], ["O", 0.9912, 0.7116, 0.87], ["O", 0.8969, 0.5116, 0.3297], ["Zr", 0.5345, 0.297, 0.0544], ["O", 0.4179, 0.4122, 0.7664], ["O", 0.9319, 0.236, 0.8526], ["O", 0.4988, 0.8447, 0.1481], ["La", 0.5423, 0.6956, 0.0294], ["O", 0.8152, 0.1197, 0.4019], ["La", 0.1749, 0.89, 0.5281], ["O", 0.1284, 0.0151, 0.8479], ["La", 0.0278, 0.6103, 0.6903], ["O", 0.6416, 0.3805, 0.6699], ["N", 0.4828, 0.1792, 0.1692], ["O", 0.6924, 0.2851, 0.1543], ["La", 0.8226, 0.933, 0.4873], ["O", 0.1667, 0.5045, 0.814], ["La", 0.8259, 0.2017, 0.0238], ["La", 0.528, 0.2471, 0.7645], ["La", 0.6853, 0.9868, 0.798], ["O", 0.6367, 0.6551, 0.5314], ["La", 0.0911, 0.342, 0.9222], ["N", 0.652, 0.1241, 0.6566], ["N", 0.4528, 0.4508, 0.0791], ["O", 0.6757, 0.4357, 0.4082], ["La", 0.4143, 0.8282, 0.7226], ["N", 0.827, 0.9006, 0.6887], ["N", 0.2973, 0.019, 0.6191], ["La", 0.7339, 0.4634, 0.2132], ["O", 0.5899, 0.8634, 0.6669], ["N", 0.9013, 0.3214, 0.6159], ["N", 0.3872, 0.2416, 0.5534], ["Zr", 0.7725, 0.5919, 0.4398], ["La", 0.0109, 0.1687, 0.6797], ["O", 0.6793, 0.5671, 0.0676], ["O", 0.9053, 0.4007, 0.0335], ["La", 0.6506, 0.1064, 0.2654], ["O", 0.1959, 0.4739, 0.0563], ["O", 0.2247, 0.0893, 0.3519], ["La", 0.9937, 0.8864, 0.7874], ["O", 0.9013, 0.8926, 0.3068], ["O", 0.1307, 0.2561, 0.5443], ["La", 0.0884, 0.0199, 0.0396], ["O", 0.6596, 0.2775, 0.9163], ["O", 0.687, 0.04, 0.0641], ["O", 0.2889, 0.0121, 0.0952], ["La", 0.7436, 0.7266, 0.6894], ["N", 0.8782, 0.6748, 0.5447], ["O", 0.8993, 0.9758, 0.9397], ["O", 0.0155, 0.014, 0.5298], ["O", 0.6232, 0.9417, 0.4032], ["La", 0.2914, 0.834, 0.1961], ["O", 0.385, 0.7829, 0.5179], ["La", 0.8382, 0.6137, 0.969], ["O", 0.9192, 0.079, 0.1482], ["N", 0.467, 0.9839, 0.8364], ["O", 0.135, 0.5188, 0.5503], ["N", 0.1077, 0.8316, 0.1198], ["La", 0.4815, 0.0154, 0.0348], ["La", 0.2943, 0.0952, 0.8123], ["N", 0.3945, 0.4957, 0.5301], ["La", 0.5167, 0.0417, 0.5436], ["La", 0.0099, 0.733, 0.2796], ["O", 0.1784, 0.7957, 0.3593], ["La", 0.2595, 0.3922, 0.6466], ["O", 0.7121, 0.6758, 0.3104], ["La", 0.286, 0.1974, 0.1926], ["La", 0.3491, 0.5121, 0.9118], ["Zr", 0.3235, 0.5214, 0.1833], ["O", 0.4281, 0.2181, 0.9397], ["La", 0.544, 0.7607, 0.3829], ["O", 0.4015, 0.6379, 0.2874], ["O", 0.1328, 0.219, 0.0651], ["O", 0.8339, 0.5613, 0.7799], ["O", 0.1656, 0.5715, 0.2672], ["O", 0.0197, 0.2873, 0.3075], ["La", 0.5265, 0.5399, 0.655], ["O", 0.1731, 0.2498, 0.7736], ["O", 0.3144, 0.3799, 0.282], ["O", 0.4658, 0.6581, 0.8274], ["La", 0.0399, 0.4381, 0.1839], ["La", 0.0072, 0.3979, 0.4665], ["La", 0.7303, 0.2608, 0.5211], ["O", 0.5749, 0.1876, 0.4177], ["Zr", 0.2569, 0.1486, 0.5099], ["O", 0.7184, 0.7792, 0.9569], ["O", 0.1319, 0.7729, 0.6718], ["La", 0.128, 0.6757, 0.0049]]}, "structure_after_r2scan": {"lattice_angstrom": [[11.833, 0.61, -0.065], [0.61, 12.263, 0.305], [-0.065, 0.305, 11.865]], "sites_fractional": [["La", 0.4641, 0.3672, 0.3877], ["O", 0.3309, 0.6544, 0.0466], ["La", 0.8776, 0.9057, 0.1296], ["La", 0.8054, 0.3897, 0.7888], ["O", 0.9306, 0.7146, 0.1305], ["La", 0.0025, 0.1061, 0.337], ["La", 0.2731, 0.6183, 0.412], ["O", 0.0164, 0.7112, 0.8893], ["O", 0.8998, 0.5023, 0.318], ["Zr", 0.5315, 0.28, 0.0478], ["O", 0.4124, 0.4104, 0.7607], ["O", 0.941, 0.2469, 0.8785], ["O", 0.4659, 0.8404, 0.1752], ["La", 0.5239, 0.7143, 0.9986], ["O", 0.8253, 0.1265, 0.4103], ["La", 0.1821, 0.8855, 0.5309], ["O", 0.1313, 0.0202, 0.8426], ["La", 0.0371, 0.6225, 0.684], ["O", 0.6471, 0.3844, 0.6705], ["N", 0.4833, 0.1744, 0.1741], ["O", 0.6879, 0.2825, 0.1409], ["La", 0.8312, 0.9458, 0.5046], ["O", 0.1626, 0.4899, 0.7819], ["La", 0.808, 0.1677, 0.0016], ["La", 0.5423, 0.2516, 0.7642], ["La", 0.6926, 0.9512, 0.8102], ["O", 0.6222, 0.6517, 0.5242], ["La", 0.0911, 0.3635, 0.9221], ["N", 0.6583, 0.1139, 0.6642], ["N", 0.4302, 0.4205, 0.0494], ["O", 0.6863, 0.4247, 0.4015], ["La", 0.4221, 0.8323, 0.7226], ["N", 0.8432, 0.8639, 0.6929], ["N", 0.3178, 0.0168, 0.631], ["La", 0.7428, 0.4591, 0.1851], ["O", 0.5893, 0.8732, 0.6541], ["N", 0.8992, 0.32, 0.6323], ["N", 0.3736, 0.2309, 0.5125], ["Zr", 0.7487, 0.5738, 0.4316], ["La", 0.0247, 0.169, 0.707], ["O", 0.6715, 0.5865, 0.0543], ["O", 0.9074, 0.4506, 0.0594], ["La", 0.6693, 0.1162, 0.2693], ["O", 0.1787, 0.4913, 0.0384], ["O", 0.2219, 0.0552, 0.3603], ["La", 0.007, 0.8825, 0.8017], ["O", 0.8907, 0.8869, 0.3275], ["O", 0.1305, 0.2477, 0.5644], ["La", 0.0957, 0.0644, 0.0301], ["O", 0.6626, 0.2854, 0.9077], ["O", 0.692, 0.0234, 0.0834], ["O", 0.2857, 0.0377, 0.1047], ["La", 0.7419, 0.7138, 0.6775], ["N", 0.875, 0.6379, 0.5228], ["O", 0.8813, 0.9913, 0.9245], ["O", 0.0212, 0.0149, 0.5462], ["O", 0.6301, 0.9569, 0.3971], ["La", 0.2651, 0.8846, 0.2352], ["O", 0.3636, 0.7949, 0.4231], ["La", 0.8435, 0.6376, 0.9704], ["O", 0.9258, 0.0932, 0.1543], ["N", 0.4594, 0.9185, 0.8803], ["O", 0.1292, 0.5194, 0.5304], ["N", 0.1001, 0.8886, 0.1191], ["La", 0.491, 0.0054, 0.0628], ["La", 0.3117, 0.0796, 0.8262], ["N", 0.3891, 0.4851, 0.5253], ["La", 0.5279, 0.0564, 0.5385], ["La", 0.9711, 0.698, 0.3369], ["O", 0.1299, 0.7797, 0.3933], ["La", 0.2603, 0.382, 0.6342], ["O", 0.7064, 0.6688, 0.2997], ["La", 0.2877, 0.1994, 0.214], ["La", 0.3285, 0.5265, 0.8891], ["Zr", 0.3264, 0.5087, 0.1577], ["O", 0.4631, 0.1743, 0.9291], ["La", 0.5518, 0.7894, 0.3579], ["O", 0.418, 0.5562, 0.2836], ["O", 0.1346, 0.2523, 0.0867], ["O", 0.8623, 0.5648, 0.7857], ["O", 0.1571, 0.5962, 0.241], ["O", 0.0404, 0.2817, 0.3305], ["La", 0.5145, 0.5364, 0.646], ["O", 0.1869, 0.2436, 0.7985], ["O", 0.2809, 0.3813, 0.2646], ["O", 0.4581, 0.652, 0.8121], ["La", 0.0602, 0.4273, 0.197], ["La", 0.9963, 0.3996, 0.482], ["La", 0.7368, 0.26, 0.5299], ["O", 0.5902, 0.2043, 0.4185], ["Zr", 0.2522, 0.1363, 0.5116], ["O", 0.6969, 0.7629, 0.886], ["O", 0.1473, 0.7727, 0.6787], ["La", 0.1224, 0.704, 0.0584]]}, "run_times": ["r²SCAN and HSE06 on the channel's crystal in our DFT code (4 atoms): 11 s on 16 vCPUs (Intel Xeon).", "melt, quench and vibrations of the glass with PET-MAD, 6 runs (94 atoms): 1,153 to 1,709 s each on 4 vCPUs (AMD EPYC).", "r²SCAN relaxation of the glass in our DFT code, 6 runs (94 atoms): 310 to 923 s each on 16 vCPUs (Intel Xeon).", "levels of the glass in our DFT code, once with HSE06 and twice with dielectric-dependent PBE0, 6 runs (94 atoms): 392 to 579 s each on 16 vCPUs (Intel Xeon).", "melt and quench of the insulator on the channel with PET-MAD, 10 runs (275 atoms): 778 to 1,650 s each on 16 vCPUs (AMD EPYC, Intel Xeon).", "r²SCAN relaxation of the stack in our DFT code, 10 runs (365 atoms): 653 to 1,180 s each on 16 vCPUs (AMD EPYC, Intel Xeon)."]}